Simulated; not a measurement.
{"series": "AlN with 1 Li on cation sites and 2 X on cation sites, in a cell of 48 formula units, stress-free", "what_changes": "the element X", "about": "These values are gathered from the members' own records, and the series may have further members that aren't given here. A pair of members is compared in the methods that have both. The methods disagree on it if two put it in opposite orders, each by more than any stated margin, and it's otherwise too close to tell if one is within that margin. Signs are counted likewise. A percentage is null where the mean size is within the margin. Agreement between methods doesn't show that they're right.", "quantities": [{"quantity": "the rock salt phase's energy over the wurtzite phase's, in meV per formula unit", "methods_and_checks": ["DFT, from structures that the learned potential PET-MAD proposed. Each semilocal functional has its own relaxations, and any other method is a single point on those of r²SCAN+rVV10. Rock salt's cations are always quasi-random. The nearest checks against measurements follow, for r²SCAN+rVV10. The dopant's share past which rock salt is lower than wurtzite, against where it first appears in films: 33% off on 4 values (mark 25%). This missed our marks. It's 49% against 35 to 40% in AlScN, 37% against 58% in ZnMgO, and 19% against 30% in AlCrN."], "members": [{"member": "Ti", "r²SCAN+rVV10": 248.0, "r²SCAN": 289.9, "PBEsol": 159.0, "LDA": 141.8, "HSE06": 240.8}, {"member": "Hf", "r²SCAN+rVV10": 261.9, "r²SCAN": 303.8, "PBEsol": 172.1, "LDA": 157.7, "HSE06": 254.1}, {"member": "Si", "r²SCAN+rVV10": 309.2, "r²SCAN": 350.4, "PBEsol": 214.2, "LDA": 199.3, "HSE06": 298.2}], "agreement": {"margin": 2.0, "all methods": {"on_each_member's_sign": {"agree": 3, "disagree": 0}, "on_each_pair's_order": {"agree": 3, "disagree": 0}}, "r²SCAN against r²SCAN+rVV10": {"on_each_member's_sign": {"agree": 3, "disagree": 0}, "on_each_pair's_order": {"agree": 3, "disagree": 0}, "mean_difference": 41.7, "mean_absolute_difference_as_percent_of_the_mean_size": 15.3, "mean_absolute_difference_in_changes_between_members_as_percent_of_their_mean_size": 1.1}, "PBEsol against r²SCAN+rVV10": {"on_each_member's_sign": {"agree": 3, "disagree": 0}, "on_each_pair's_order": {"agree": 3, "disagree": 0}, "mean_difference": -91.3, "mean_absolute_difference_as_percent_of_the_mean_size": 33.4, "mean_absolute_difference_in_changes_between_members_as_percent_of_their_mean_size": 9.8}, "LDA against r²SCAN+rVV10": {"on_each_member's_sign": {"agree": 3, "disagree": 0}, "on_each_pair's_order": {"agree": 3, "disagree": 0}, "mean_difference": -107.0, "mean_absolute_difference_as_percent_of_the_mean_size": 39.1, "mean_absolute_difference_in_changes_between_members_as_percent_of_their_mean_size": 9.3}, "HSE06 against r²SCAN+rVV10": {"on_each_member's_sign": {"agree": 3, "disagree": 0}, "on_each_pair's_order": {"agree": 3, "disagree": 0}, "mean_difference": -8.67, "mean_absolute_difference_as_percent_of_the_mean_size": 3.2, "mean_absolute_difference_in_changes_between_members_as_percent_of_their_mean_size": 6.2}}}, {"quantity": "the wurtzite phase's gap, in eV", "methods_and_checks": ["DFT, from structures that the learned potential PET-MAD proposed. Each semilocal functional has its own relaxations, and any other method is a single point on those of r²SCAN+rVV10. The gap counts a defect's level. The nearest checks against measurements follow. The HSE06 gap, against AlScN, AlBN, AlYN and ZnMgO films: 12% off on 13 values (mark 10%); the changes are 39% off; 7 of 8 go the right way. This missed our marks."], "members": [{"member": "Ti", "r²SCAN+rVV10": 2.63, "r²SCAN": 2.62, "PBEsol": 2.29, "LDA": 2.29, "HSE06": 3.71}, {"member": "Hf", "r²SCAN+rVV10": 3.78, "r²SCAN": 3.8, "PBEsol": 3.19, "LDA": 3.26, "HSE06": 4.61}, {"member": "Si", "r²SCAN+rVV10": 4.0, "r²SCAN": 4.0, "PBEsol": 3.3, "LDA": 3.58, "HSE06": 4.78}], "agreement": {"margin": 0.03, "all methods": {"on_each_member's_sign": {"agree": 3, "disagree": 0}, "on_each_pair's_order": {"agree": 3, "disagree": 0}}, "r²SCAN against r²SCAN+rVV10": {"on_each_member's_sign": {"agree": 3, "disagree": 0}, "on_each_pair's_order": {"agree": 3, "disagree": 0}, "mean_difference": 0.00333, "mean_absolute_difference_as_percent_of_the_mean_size": 0.3, "mean_absolute_difference_in_changes_between_members_as_percent_of_their_mean_size": 2.2}, "PBEsol against r²SCAN+rVV10": {"on_each_member's_sign": {"agree": 3, "disagree": 0}, "on_each_pair's_order": {"agree": 3, "disagree": 0}, "mean_difference": -0.543, "mean_absolute_difference_as_percent_of_the_mean_size": 15.7, "mean_absolute_difference_in_changes_between_members_as_percent_of_their_mean_size": 26.3}, "LDA against r²SCAN+rVV10": {"on_each_member's_sign": {"agree": 3, "disagree": 0}, "on_each_pair's_order": {"agree": 3, "disagree": 0}, "mean_difference": -0.427, "mean_absolute_difference_as_percent_of_the_mean_size": 12.3, "mean_absolute_difference_in_changes_between_members_as_percent_of_their_mean_size": 13.1}, "HSE06 against r²SCAN+rVV10": {"on_each_member's_sign": {"agree": 3, "disagree": 0}, "on_each_pair's_order": {"agree": 3, "disagree": 0}, "mean_difference": 0.897, "mean_absolute_difference_as_percent_of_the_mean_size": 25.8, "mean_absolute_difference_in_changes_between_members_as_percent_of_their_mean_size": 21.9}}}, {"quantity": "the barrier to uniform reversal by the layered hexagonal structure, in meV per formula unit", "methods_and_checks": ["DFT, from structures that the learned potential PET-MAD proposed. Each semilocal functional has its own relaxations, and any other method is a single point on those of r²SCAN+rVV10. A barrier is its top over the starting state, so it leaves out the larger climb from any lower structure on the way. Barriers have no measured values. The nearest checks against measurements follow, for r²SCAN+rVV10. The steepest slope of a uniform reversal's energy against its polarisation, in stress-free cells, against alloy films' coercive fields: 4.0 times as large on 9 values (mark 50%). This missed our marks. In clamped AlScN it's 6 times. Films switch by nuclei and moving walls. That slope's relative changes, against those of coercive fields: the changes are 39% off; 12 of 14 go the right way. This met our marks."], "members": [{"member": "Ti", "r²SCAN+rVV10": 177.1, "r²SCAN": 185.8, "PBEsol": 146.8, "LDA": 144.2, "HSE06": 175.1}, {"member": "Hf", "r²SCAN+rVV10": 181.7, "r²SCAN": 190.5, "PBEsol": 150.7, "LDA": 148.9, "HSE06": 178.8}, {"member": "Si", "r²SCAN+rVV10": 222.9, "r²SCAN": 231.8, "PBEsol": 190.0, "LDA": 188.7, "HSE06": 220.1}], "agreement": {"margin": 2.0, "all methods": {"on_each_member's_sign": {"agree": 3, "disagree": 0}, "on_each_pair's_order": {"agree": 3, "disagree": 0}}, "r²SCAN against r²SCAN+rVV10": {"on_each_member's_sign": {"agree": 3, "disagree": 0}, "on_each_pair's_order": {"agree": 3, "disagree": 0}, "mean_difference": 8.8, "mean_absolute_difference_as_percent_of_the_mean_size": 4.5, "mean_absolute_difference_in_changes_between_members_as_percent_of_their_mean_size": 0.4}, "PBEsol against r²SCAN+rVV10": {"on_each_member's_sign": {"agree": 3, "disagree": 0}, "on_each_pair's_order": {"agree": 3, "disagree": 0}, "mean_difference": -31.4, "mean_absolute_difference_as_percent_of_the_mean_size": 16.2, "mean_absolute_difference_in_changes_between_members_as_percent_of_their_mean_size": 5.7}, "LDA against r²SCAN+rVV10": {"on_each_member's_sign": {"agree": 3, "disagree": 0}, "on_each_pair's_order": {"agree": 3, "disagree": 0}, "mean_difference": -33.3, "mean_absolute_difference_as_percent_of_the_mean_size": 17.2, "mean_absolute_difference_in_changes_between_members_as_percent_of_their_mean_size": 3.1}, "HSE06 against r²SCAN+rVV10": {"on_each_member's_sign": {"agree": 3, "disagree": 0}, "on_each_pair's_order": {"agree": 3, "disagree": 0}, "mean_difference": -2.57, "mean_absolute_difference_as_percent_of_the_mean_size": 1.3, "mean_absolute_difference_in_changes_between_members_as_percent_of_their_mean_size": 2.0}}}, {"quantity": "the barrier on the lowest free path found, in meV per formula unit", "methods_and_checks": ["DFT, from structures that the learned potential PET-MAD proposed. Each semilocal functional has its own relaxations, and any other method is a single point on those of r²SCAN+rVV10. A barrier is its top over the starting state, so it leaves out the larger climb from any lower structure on the way. On a free path the rows of atoms needn't reverse in step, so its barrier depends on the cell's size. The main method is r²SCAN+rVV10. The other methods have only the saddle that is highest in the main one. Barriers have no measured values. The nearest checks against measurements follow, for r²SCAN+rVV10. The steepest slope of a uniform reversal's energy against its polarisation, in stress-free cells, against alloy films' coercive fields: 4.0 times as large on 9 values (mark 50%). This missed our marks. In clamped AlScN it's 6 times. Films switch by nuclei and moving walls. That slope's relative changes, against those of coercive fields: the changes are 39% off; 12 of 14 go the right way. This met our marks."], "members": [{"member": "Ti", "r²SCAN+rVV10": 83.5, "r²SCAN": 80.1, "PBEsol": 81.1, "LDA": 84.4, "HSE06": 80.3}, {"member": "Hf", "r²SCAN+rVV10": 80.5, "r²SCAN": 76.8, "PBEsol": 79.0, "LDA": 82.5, "HSE06": 77.2}, {"member": "Si", "r²SCAN+rVV10": 87.8, "r²SCAN": 84.3, "PBEsol": 85.5, "LDA": 88.9, "HSE06": 84.8}], "agreement": {"margin": 2.0, "all methods": {"on_each_member's_sign": {"agree": 3, "disagree": 0}, "on_each_pair's_order": {"agree": 2, "disagree": 0, "too_close_to_tell": 1}}, "r²SCAN against r²SCAN+rVV10": {"on_each_member's_sign": {"agree": 3, "disagree": 0}, "on_each_pair's_order": {"agree": 3, "disagree": 0}, "mean_difference": -3.53, "mean_absolute_difference_as_percent_of_the_mean_size": 4.2, "mean_absolute_difference_in_changes_between_members_as_percent_of_their_mean_size": 4.1}, "PBEsol against r²SCAN+rVV10": {"on_each_member's_sign": {"agree": 3, "disagree": 0}, "on_each_pair's_order": {"agree": 3, "disagree": 0}, "mean_difference": -2.07, "mean_absolute_difference_as_percent_of_the_mean_size": 2.5, "mean_absolute_difference_in_changes_between_members_as_percent_of_their_mean_size": 12.3}, "LDA against r²SCAN+rVV10": {"on_each_member's_sign": {"agree": 3, "disagree": 0}, "on_each_pair's_order": {"agree": 2, "disagree": 0, "too_close_to_tell": 1}, "mean_difference": 1.33, "mean_absolute_difference_as_percent_of_the_mean_size": 1.6, "mean_absolute_difference_in_changes_between_members_as_percent_of_their_mean_size": 15.1}, "HSE06 against r²SCAN+rVV10": {"on_each_member's_sign": {"agree": 3, "disagree": 0}, "on_each_pair's_order": {"agree": 3, "disagree": 0}, "mean_difference": -3.17, "mean_absolute_difference_as_percent_of_the_mean_size": 3.8, "mean_absolute_difference_in_changes_between_members_as_percent_of_their_mean_size": 4.1}}}, {"quantity": "the polarisation that reverses by the layered hexagonal structure, in μC/cm²", "methods_and_checks": ["DFT, from structures that the learned potential PET-MAD proposed. Each semilocal functional has its own relaxations, and any other method is a single point on those of r²SCAN+rVV10. The nearest checks against measurements follow, for r²SCAN+rVV10. The polarisation, against the remanent one of AlScN, AlBN, AlYN, AlGdN, GaScN and ZnMgO films: 7% off on 15 values (mark 10%); the changes are 37% off; 6 of 6 go the right way. This met our marks."], "members": [{"member": "Ti", "r²SCAN+rVV10": 132.8, "r²SCAN": 132.6, "PBEsol": 131.6, "LDA": 133.6}, {"member": "Hf", "r²SCAN+rVV10": 131.2, "r²SCAN": 131.1, "PBEsol": 130.0, "LDA": 132.1}, {"member": "Si", "r²SCAN+rVV10": 135.3, "r²SCAN": 135.1, "PBEsol": 134.1, "LDA": 136.3}], "agreement": {"margin": 0.3, "all methods": {"on_each_member's_sign": {"agree": 3, "disagree": 0}, "on_each_pair's_order": {"agree": 3, "disagree": 0}}, "r²SCAN against r²SCAN+rVV10": {"on_each_member's_sign": {"agree": 3, "disagree": 0}, "on_each_pair's_order": {"agree": 3, "disagree": 0}, "mean_difference": -0.167, "mean_absolute_difference_as_percent_of_the_mean_size": 0.1, "mean_absolute_difference_in_changes_between_members_as_percent_of_their_mean_size": 2.4}, "PBEsol against r²SCAN+rVV10": {"on_each_member's_sign": {"agree": 3, "disagree": 0}, "on_each_pair's_order": {"agree": 3, "disagree": 0}, "mean_difference": -1.2, "mean_absolute_difference_as_percent_of_the_mean_size": 0.9, "mean_absolute_difference_in_changes_between_members_as_percent_of_their_mean_size": 0.0}, "LDA against r²SCAN+rVV10": {"on_each_member's_sign": {"agree": 3, "disagree": 0}, "on_each_pair's_order": {"agree": 3, "disagree": 0}, "mean_difference": 0.9, "mean_absolute_difference_as_percent_of_the_mean_size": 0.7, "mean_absolute_difference_in_changes_between_members_as_percent_of_their_mean_size": 4.9}}}]}